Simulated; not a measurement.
{"material": "ZrGa on ZnO(000-1)", "family": "contacts to zinc oxide and gallium oxide", "design": {"semiconductor": "ZnO", "face": "(000-1)", "contact": "ZrGa"}, "name": "ZrGa on ZnO(000-1)", "semiconductor": "ZnO", "semiconductor_face": "(000-1)", "contact": "ZrGa", "contact_structure": "relaxed from COD 1522708", "contact_space_group": "I4_1/amd", "spin": "none, so any magnetic order is left out", "terminating_element": null, "segregated_element": null, "method": "Periodic cells of alternating semiconductor and contact, each with two interfaces and its own orientation of the contact, which takes the strain. The learned potential PET-MAD chose each cell's endings and arrangement. Our DFT code then relaxed all but the semiconductor's middle in r²SCAN (PAW, 480 eV). A barrier joins r²SCAN's Fermi level to the bulk's HSE06 band edges through the electrostatic potential in that middle, with spin–orbit coupling in the valence edge. It is the named face's, and the interface energy is the mean of that face's and the opposite one's. The interface energy is against the bulk semiconductor and the strained contact, whose strain energy is the learned potential's, at the chemical potentials given, which are in the middle of any range that is left free, and against the pure element for any added atoms. That with no reservoir has each cell at the potentials that favour it least, of those that the two crystals allow. A relaxation has settled once its forces are under 0.12 eV/Å and the next step promises under 0.03 eV, or once they are under 0.35 eV/Å and two steps have gained under 0.03 eV.", "check_against_measurements": {"summary": "This method failed its comparison with measurements on such contacts. Against published electron barriers of 28 contacts on ZnO and β-Ga₂O₃, it was 0.57 eV off (root mean square), and 0.28 eV too low on average. The difference between two contacts was 0.75 eV off, which is worse than the 0.25 eV of predicting none, as it makes barriers vary with the metal far more than measured ones do. Compounds and interface energies are unchecked. That comparison came before the search was made to favour stoichiometric faces, and a rerun of most of its cases was still worse than predicting none. The calculated gaps of ZnO and β-Ga₂O₃ are only 2.50 and 4.19 eV, against a measured 3.35 (as quoted in Allen's thesis, University of Canterbury, 2008) and 4.88 (as quoted by Mock et al., Physical Review B 96, 245205, 2017), so hole barriers are probably too low. So these values are this method's, and aren't known to be a real contact's.", "properties": {}}, "notes": ["on this polar face the barrier is rough, as the potential's slope in the semiconductor's middle is followed in a straight line to the face", "every interface is clean and at 0 K; the search lets the outer 3 to 4 Å of each crystal mix, which for a reactive metal can take up most or all of the contact, as that may be only 11 Å thick", "the search is short and can miss the lowest arrangement, and the barriers have no image lowering or band bending", "the k-mesh is shifted to leave out the zone's centre, so states at a band's very edge aren't sampled; a negative barrier means that the Fermi level lies in the band, and its size is rough", "VASP supplied the band edges' small steps from the k-mesh to the true extrema, and the spin–orbit shift", "in choosing the cells, any more or less O than a stoichiometric face has was priced at whichever end of the semiconductor's range of chemical potentials favours it least", "the search could add or remove outer atoms, so the element that meets the contact needn't be the one that usually ends this face"], "caution": "Some of these results are doubtful; see the notes after them.", "electron_barrier_eV": -0.37, "hole_barrier_eV": 2.87, "hse06_band_gap_eV": 2.5, "interface_energy_J_per_m2": -3.01, "interface_energy_with_no_reservoir_J_per_m2": -0.51, "values_are": "means over the cells", "cells_without_a_result": 0, "barrier_standard_error_eV": 0.27, "barrier_standard_error_is": "from the 0.27 eV by which such a contact's cells usually scatter", "chemical_potentials_against_the_elements_eV": {"Zn": -1.64, "O": -1.64, "Zr": -0.73, "Ga": -0.73}, "cells": [{"contact_face": "(001)", "contact_strains_percent": [2.4, -1.5], "area_angstrom2": 45.4, "formula": "Ga18O45Zn39Zr24", "electron_barrier_eV": -0.37, "hole_barrier_eV": 2.87, "interface_energy_J_per_m2": -3.01, "rough_electron_barrier_at_the_opposite_face_eV": -0.05, "depth_of_the_deepest_atom_whose_bonding_differs_from_the_bulks_angstrom": 5.2, "k_mesh": [6, 4, 1], "largest_force_eV_per_angstrom": 0.049, "relaxation_settled": true, "thickest_mixed_layer_angstrom": 3.5, "contact_atoms": 42, "contact_atoms_over_3.6_angstrom_from_the_semiconductors": 22, "structure_from_the_learned_potential": {"lattice_angstrom": [[4.858, 2.805, 0.0], [-6.478, 5.61, 0.0], [0.04, 3.468, 39.545]], "species": ["Ga", "Ga", "Ga", "Zr", "Zr", "Zr", "O", "O", "O", "Zr", "O", "Zr", "O", "O", "Zr", "O", "Zr", "O", "Zr", "O", "Zn", "Zn", "O", "Zn", "Zn", "Zn", "Zn", "Zn", "Zn", "Zn", "Zn", "O", "O", "O", "O", "O", "Zn", "Zn", "Zn", "Zn", "Zn", "O", "O", "O", "O", "O", "Zn", "Zn", "Zn", "Zn", "Zn", "O", "O", "O", "O", "O", "Zn", "Zn", "Zn", "Zn", "Zn", "O", "O", "O", "O", "O", "Zn", "Zn", "Zn", "Zn", "Zn", "O", "O", "O", "O", "O", "Zn", "Zn", "Zn", "Zn", "Zn", "O", "O", "O", "O", "O", "Zn", "Zn", "Zn", "Zr", "O", "O", "O", "O", "Zn", "O", "Zr", "Zr", "Zr", "Ga", "Ga", "Ga", "Ga", "Ga", "Ga", "Zr", "Zr", "Zr", "Zr", "Zr", "Zr", "Ga", "Ga", "Ga", "Ga", "Ga", "Ga", "Zr", "Zr", "Zr", "Zr", "Zr", "Zr", "Ga", "Ga", "Ga"], "cartesian_positions_angstrom": [[-0.652, 0.664, -14.31], [-3.459, 5.283, -14.243], [0.413, 4.588, -14.223], [-1.994, 3.09, -13.589], [-1.112, 6.755, -13.203], [1.971, 2.093, -13.204], [-0.022, 2.609, -12.619], [-2.851, 7.1, -11.793], [1.302, 0.59, -11.518], [-3.392, 4.919, -11.416], [-1.986, 3.403, -11.378], [-0.742, 1.061, -11.323], [2.05, 3.503, -11.286], [-0.256, 6.42, -11.146], [0.029, 4.237, -11.173], [0.144, 2.369, -9.963], [2.17, 1.798, -9.952], [4.054, 2.645, -9.544], [-0.901, 6.74, -9.072], [-0.204, 4.812, -9.2], [-3.33, 5.304, -8.521], [0.156, 3.2, -7.994], [-1.573, 2.424, -7.458], [-3.376, 3.02, -7.767], [3.736, 3.298, -7.623], [1.458, 0.971, -7.319], [-3.136, 5.582, -5.748], [-1.606, 2.8, -5.451], [0.0, 5.659, -5.719], [-0.034, -0.092, -5.537], [1.579, 2.9, -5.606], [1.645, 0.948, -5.005], [-3.227, 3.771, -4.926], [-1.598, 6.498, -4.904], [3.214, 3.714, -4.88], [-0.013, 3.798, -4.912], [1.619, 0.935, -2.929], [-3.239, 3.74, -2.929], [-1.619, 6.545, -2.929], [3.239, 3.74, -2.929], [0.0, 3.74, -2.929], [-3.239, 5.61, -2.296], [-1.619, 2.805, -2.296], [0.0, 5.61, -2.296], [0.0, 0.0, -2.296], [1.619, 2.805, -2.296], [-3.239, 5.61, -0.316], [-1.619, 2.805, -0.316], [0.0, 5.61, -0.316], [0.0, 0.0, -0.316], [1.619, 2.805, -0.316], [1.619, 0.935, 0.316], [-3.239, 3.74, 0.316], [-1.619, 6.545, 0.316], [3.239, 3.74, 0.316], [0.0, 3.74, 0.316], [1.619, 0.935, 2.296], [-3.239, 3.74, 2.296], [-1.619, 6.545, 2.296], [3.239, 3.74, 2.296], [0.0, 3.74, 2.296], [-3.239, 5.61, 2.929], [-1.619, 2.805, 2.929], [0.0, 5.61, 2.929], [0.0, 0.0, 2.929], [1.619, 2.805, 2.929], [-3.271, 5.636, 4.882], [-1.613, 2.783, 4.888], [-0.026, 5.604, 4.889], [0.028, 0.012, 4.902], [1.632, 2.76, 4.888], [1.626, 0.929, 5.684], [-3.241, 3.753, 5.47], [-1.65, 6.548, 5.544], [3.236, 3.715, 5.537], [0.021, 3.724, 5.504], [-3.226, 3.748, 7.389], [-1.704, 6.622, 7.484], [0.076, 3.749, 7.441], [3.264, 3.649, 7.483], [-4.902, 6.513, 7.685], [-0.013, 5.644, 7.956], [-1.596, 2.792, 7.955], [4.821, 2.798, 8.269], [1.608, 2.831, 8.326], [-3.204, 5.503, 8.38], [-0.258, 6.118, 9.784], [-1.392, 2.686, 9.807], [1.852, 2.969, 10.238], [-2.841, 5.134, 10.442], [-0.939, 4.414, 10.666], [-3.405, 3.194, 10.738], [-3.56, 6.978, 10.836], [3.521, 3.959, 10.903], [-1.622, 7.976, 10.81], [0.88, 2.541, 11.927], [0.05, 6.071, 12.572], [-1.066, 2.232, 12.715], [-4.051, 6.911, 12.857], [-2.486, 4.66, 13.465], [-1.476, 8.249, 13.554], [1.272, 3.796, 13.588], [-2.048, 6.462, 15.153], [-3.051, 2.842, 15.174], [0.655, 1.811, 15.17], [-0.627, 4.174, 15.722], [3.095, 3.209, 15.721], [-4.468, 5.079, 15.775], [-2.005, 6.501, 17.946], [1.766, 5.568, 17.941], [0.689, 1.822, 17.944], [-4.436, 5.1, 18.603], [-0.66, 4.163, 18.588], [3.119, 3.232, 18.582], [-2.544, 4.629, 20.256], [1.229, 3.698, 20.241], [-1.473, 8.369, 20.246], [-3.9, 6.97, 20.88], [-0.117, 6.032, 20.911], [-1.199, 2.293, 20.923], [-2.543, 4.634, 23.111], [1.222, 3.716, 23.072], [-1.455, 8.374, 23.079], [-3.888, 6.995, 23.621], [-0.098, 6.07, 23.717], [-1.205, 2.262, 23.734]]}, "structure_relaxed_in_r2scan": {"lattice_angstrom": [[4.858, 2.805, 0.0], [-6.478, 5.61, 0.0], [0.033, 3.445, 39.503]], "species": ["Ga", "Ga", "Ga", "Zr", "Zr", "Zr", "O", "O", "O", "Zr", "O", "Zr", "O", "O", "Zr", "O", "Zr", "O", "Zr", "O", "Zn", "Zn", "O", "Zn", "Zn", "Zn", "Zn", "Zn", "Zn", "Zn", "Zn", "O", "O", "O", "O", "O", "Zn", "Zn", "Zn", "Zn", "Zn", "O", "O", "O", "O", "O", "Zn", "Zn", "Zn", "Zn", "Zn", "O", "O", "O", "O", "O", "Zn", "Zn", "Zn", "Zn", "Zn", "O", "O", "O", "O", "O", "Zn", "Zn", "Zn", "Zn", "Zn", "O", "O", "O", "O", "O", "Zn", "Zn", "Zn", "Zn", "Zn", "O", "O", "O", "O", "O", "Zn", "Zn", "Zn", "Zr", "O", "O", "O", "O", "Zn", "O", "Zr", "Zr", "Zr", "Ga", "Ga", "Ga", "Ga", "Ga", "Ga", "Zr", "Zr", "Zr", "Zr", "Zr", "Zr", "Ga", "Ga", "Ga", "Ga", "Ga", "Ga", "Zr", "Zr", "Zr", "Zr", "Zr", "Zr", "Ga", "Ga", "Ga"], "cartesian_positions_angstrom": [[-0.682, 0.679, -14.32], [-3.462, 5.316, -14.248], [0.444, 4.612, -14.229], [-1.962, 3.128, -13.58], [-1.11, 6.758, -13.267], [1.911, 2.103, -13.258], [-0.061, 2.612, -12.572], [-2.853, 7.162, -11.837], [1.304, 0.624, -11.527], [-3.429, 4.95, -11.449], [-1.985, 3.523, -11.355], [-0.733, 1.028, -11.33], [2.049, 3.549, -11.279], [-0.31, 6.386, -11.166], [0.044, 4.246, -11.164], [0.131, 2.363, -9.962], [2.172, 1.803, -9.973], [4.042, 2.652, -9.532], [-0.898, 6.706, -9.035], [-0.078, 4.804, -9.181], [-3.336, 5.32, -8.474], [0.1, 3.206, -7.965], [-1.63, 2.376, -7.469], [-3.41, 3.026, -7.75], [3.79, 3.294, -7.625], [1.433, 1.018, -7.363], [-3.116, 5.575, -5.72], [-1.62, 2.773, -5.462], [-0.008, 5.628, -5.706], [0.0, -0.079, -5.538], [1.575, 2.881, -5.606], [1.681, 0.932, -4.99], [-3.231, 3.76, -4.913], [-1.582, 6.509, -4.89], [3.206, 3.695, -4.871], [-0.024, 3.763, -4.898], [1.619, 0.935, -2.929], [-3.239, 3.74, -2.929], [-1.619, 6.545, -2.929], [3.239, 3.74, -2.929], [0.0, 3.74, -2.929], [-3.239, 5.61, -2.296], [-1.619, 2.805, -2.296], [0.0, 5.61, -2.296], [0.0, 0.0, -2.296], [1.619, 2.805, -2.296], [-3.239, 5.61, -0.316], [-1.619, 2.805, -0.316], [0.0, 5.61, -0.316], [0.0, 0.0, -0.316], [1.619, 2.805, -0.316], [1.619, 0.935, 0.316], [-3.239, 3.74, 0.316], [-1.619, 6.545, 0.316], [3.239, 3.74, 0.316], [0.0, 3.74, 0.316], [1.619, 0.935, 2.296], [-3.239, 3.74, 2.296], [-1.619, 6.545, 2.296], [3.239, 3.74, 2.296], [0.0, 3.74, 2.296], [-3.239, 5.61, 2.929], [-1.619, 2.805, 2.929], [0.0, 5.61, 2.929], [0.0, 0.0, 2.929], [1.619, 2.805, 2.929], [-3.272, 5.64, 4.886], [-1.612, 2.792, 4.894], [-0.026, 5.604, 4.898], [0.03, 0.017, 4.915], [1.625, 2.766, 4.895], [1.631, 0.937, 5.68], [-3.242, 3.756, 5.471], [-1.65, 6.548, 5.536], [3.23, 3.722, 5.52], [0.019, 3.727, 5.522], [-3.238, 3.753, 7.398], [-1.71, 6.615, 7.49], [0.059, 3.749, 7.478], [3.257, 3.659, 7.477], [-4.889, 6.518, 7.701], [-0.022, 5.648, 7.963], [-1.61, 2.791, 7.97], [4.821, 2.806, 8.195], [1.609, 2.841, 8.343], [-3.21, 5.502, 8.378], [-0.303, 6.142, 9.799], [-1.496, 2.664, 9.839], [1.854, 2.962, 10.254], [-2.842, 5.131, 10.457], [-0.958, 4.391, 10.643], [-3.432, 3.202, 10.701], [-3.589, 6.953, 10.843], [3.511, 3.958, 10.939], [-1.648, 7.962, 10.913], [0.919, 2.597, 11.949], [0.011, 6.068, 12.626], [-1.007, 2.238, 12.768], [-4.02, 6.943, 12.892], [-2.486, 4.662, 13.474], [-1.447, 8.254, 13.563], [1.293, 3.798, 13.602], [-2.026, 6.467, 15.155], [-3.018, 2.836, 15.141], [0.669, 1.805, 15.177], [-0.619, 4.188, 15.729], [3.111, 3.204, 15.748], [-4.438, 5.073, 15.776], [-1.99, 6.498, 17.954], [1.788, 5.562, 17.928], [0.691, 1.818, 17.956], [-4.422, 5.094, 18.598], [-0.646, 4.158, 18.573], [3.127, 3.226, 18.577], [-2.529, 4.63, 20.227], [1.238, 3.698, 20.216], [-1.463, 8.358, 20.227], [-3.898, 6.965, 20.831], [-0.092, 6.03, 20.873], [-1.19, 2.289, 20.869], [-2.528, 4.651, 23.059], [1.204, 3.7, 23.026], [-1.459, 8.356, 23.053], [-3.901, 6.994, 23.593], [-0.066, 6.063, 23.681], [-1.234, 2.256, 23.684]]}}], "notes_on_the_results": {"notes": ["in cell 1 one or more of the contact's atoms have at least four O neighbours, as in their oxide, which the mixed layer's thickness can miss; the barrier is that of this reacted interface", "in cell 1 the two interfaces together hold much more O than the semiconductor's formula gives, as the search could add and remove atoms; a real contact with less O to draw on could have another barrier", "at electron barriers under 0.37 eV the Fermi level is inside r²SCAN's own conduction band, whose electrons may hold the barrier up", "in its cell the two crystals have mixed, so the interface isn't abrupt: the barrier there is that of the mixed layer found, and not of the contact's own crystal and face, and the interface energy includes the heat of that reaction, as far as this thin cell and short search let it go", "the search could add or remove atoms at the chemical potentials given, as if from a reservoir, and the interface energy includes what that gained; had the two crystals been their only source, with pure elements left over, the same cells would give −0.51 J/m², or less if those elements reacted in turn"]}, "run_times": ["structure search with the learned potential PET-MAD (126 atoms): 547 s on 16 vCPUs (AMD EPYC).", "r²SCAN relaxation in our DFT code (126 atoms): 180 s on 16 vCPUs (AMD EPYC).", "r²SCAN single point in our DFT code (126 atoms): 490 s on 16 vCPUs (AMD EPYC)."]}